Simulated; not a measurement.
{"series": "Ions by the loss of Cl from MCl3(AsH3), in the gas", "what_changes": "the central atom, M", "about": "These values are gathered from the members' own records, and the series may have further members that aren't given here. A pair of members is compared in the methods that have both. The methods disagree on it if two put it in opposite orders, each by more than any stated margin, and it's otherwise too close to tell if one is within that margin. Signs are counted likewise. A percentage is null where the mean size is within the margin. Agreement between methods doesn't show that they're right.", "quantities": [{"quantity": "the threshold at 0 K of dissociative attachment, with the electron on what is lost, in eV"}, {"quantity": "the threshold at 0 K of dissociative ionisation, in eV", "methods_and_checks": ["A threshold is the least energy that an electron has to bring for the parts at rest, with no barrier or resonance calculated, and a negative one means that the step gives out energy. Single points in PySCF, in a triple-zeta basis with diffuse functions (quadruple zeta for CCSD(T)), on ωB97X-D3(BJ) structures, with a shared spin–orbit shift and, unless the value is vertical, zero-point energy. A member may never have been made. Each ion has the lowest form that any start reached. Other isomers weren't searched for, and may lie lower. The check that follows covers only the members that are marked as within it. On 16 measured thresholds of dissociative ionisation (of halomethanes, three hydrides and three carbonyls), ωB97M-V is off by a mean of 0.25 eV (2.1%), which passes the limit of 3% that was set beforehand, as do its trends."], "members": [{"member": "e⁻ + ScCl3(AsH3) → ScCl2(AsH3)⁺ + Cl + 2 e⁻", "ωB97M-V": 11.56, "PBE0-D3(BJ)": 11.48, "r²SCAN-D4": 11.53, "B2GP-PLYP-D3(BJ)": 11.59, "CCSD(T)": 11.64}, {"member": "e⁻ + YCl3(AsH3) → YCl2(AsH3)⁺ + Cl + 2 e⁻", "ωB97M-V": 11.33, "PBE0-D3(BJ)": 11.23, "r²SCAN-D4": 11.27, "B2GP-PLYP-D3(BJ)": 11.33, "CCSD(T)": 11.34}, {"member": "e⁻ + LaCl3(AsH3) → LaCl2(AsH3)⁺ + Cl + 2 e⁻", "ωB97M-V": 10.83, "PBE0-D3(BJ)": 10.74, "r²SCAN-D4": 10.77, "B2GP-PLYP-D3(BJ)": 10.83, "CCSD(T)": 10.78}, {"member": "e⁻ + BCl3(AsH3) → BCl2(AsH3)⁺ + Cl + 2 e⁻", "ωB97M-V": 10.58, "PBE0-D3(BJ)": 10.59, "r²SCAN-D4": 10.58, "B2GP-PLYP-D3(BJ)": 10.49, "CCSD(T)": 10.55}, {"member": "e⁻ + AlCl3(AsH3) → AlCl2(AsH3)⁺ + Cl + 2 e⁻", "ωB97M-V": 11.48, "PBE0-D3(BJ)": 11.44, "r²SCAN-D4": 11.5, "B2GP-PLYP-D3(BJ)": 11.41, "CCSD(T)": 11.46}, {"member": "e⁻ + GaCl3(AsH3) → GaCl2(AsH3)⁺ + Cl + 2 e⁻", "ωB97M-V": 11.07, "PBE0-D3(BJ)": 11.02, "r²SCAN-D4": 11.1, "B2GP-PLYP-D3(BJ)": 11.02, "CCSD(T)": 11.06}, {"member": "e⁻ + InCl3(AsH3) → InCl2(AsH3)⁺ + Cl + 2 e⁻", "ωB97M-V": 10.93, "PBE0-D3(BJ)": 10.85, "r²SCAN-D4": 10.94, "B2GP-PLYP-D3(BJ)": 10.87, "CCSD(T)": 10.92}], "agreement": {"margin": 0.05, "all methods": {"on_each_member's_sign": {"agree": 7, "disagree": 0}, "on_each_pair's_order": {"agree": 19, "disagree": 0, "too_close_to_tell": 2}}, "PBE0-D3(BJ) against ωB97M-V": {"on_each_member's_sign": {"agree": 7, "disagree": 0}, "on_each_pair's_order": {"agree": 20, "disagree": 0, "too_close_to_tell": 1}, "mean_difference": -0.0614, "mean_absolute_difference_as_percent_of_the_mean_size": 0.6, "mean_absolute_difference_in_changes_between_members_as_percent_of_their_mean_size": 9.9}, "r²SCAN-D4 against ωB97M-V": {"on_each_member's_sign": {"agree": 7, "disagree": 0}, "on_each_pair's_order": {"agree": 20, "disagree": 0, "too_close_to_tell": 1}, "mean_difference": -0.0129, "mean_absolute_difference_as_percent_of_the_mean_size": 0.3, "mean_absolute_difference_in_changes_between_members_as_percent_of_their_mean_size": 10.1}, "B2GP-PLYP-D3(BJ) against ωB97M-V": {"on_each_member's_sign": {"agree": 7, "disagree": 0}, "on_each_pair's_order": {"agree": 20, "disagree": 0, "too_close_to_tell": 1}, "mean_difference": -0.0343, "mean_absolute_difference_as_percent_of_the_mean_size": 0.4, "mean_absolute_difference_in_changes_between_members_as_percent_of_their_mean_size": 12.1}, "CCSD(T) against ωB97M-V": {"on_each_member's_sign": {"agree": 7, "disagree": 0}, "on_each_pair's_order": {"agree": 21, "disagree": 0}, "mean_difference": -0.00429, "mean_absolute_difference_as_percent_of_the_mean_size": 0.3, "mean_absolute_difference_in_changes_between_members_as_percent_of_their_mean_size": 10.3}}}, {"quantity": "the threshold at 0 K of dissociative attachment, with the electron on what remains, in eV"}]}